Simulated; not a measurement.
{"formula": "K3Lu(PO4)2", "space_group": "P2_1/m", "property": "lattice thermal conductivity", "of": {"temperature_K": 600}, "method": {"name": "the phonons' Boltzmann equation with three-phonon, four-phonon and isotope scattering, and wave-like tunnelling between branches, on forces from r²SCAN", "program": "The DFT code, phono3py 4.13 and FourPhonon 1.3, with our own scripts for the force constants", "known_error": "In our tests near 300 K, some in PBEsol, crystals that were too anharmonic for this method or had imaginary modes came out at 0.3 to 4 times the measured value."}, "notes": ["The crystal is taken as perfectly ordered, and any mixing of its elements on one kind of site, as in a solid solution, would usually lower the conductivity, and greatly if their masses differ widely.", "An element's sites are numbered in the order in which the structure lists them.", "Wavevectors q are in the reciprocal axes of the conventional cell.", "The remaining notes are on the crystal's structure and ground state.", "The gap in r²SCAN is typically 20 to 30% too narrow, by our tests."], "caution": "Some of these results are doubtful; see the notes after them.", "structure": {"cell": {"a": 7.679, "b": 5.605, "c": 9.391, "beta": 92.07}, "sites": [["K", "2e", 0.0012, 0.25, 0.2048], ["K", "2e", 0.2801, 0.25, 0.9223], ["K", "2e", 0.8128, 0.25, 0.5775], ["Lu", "2e", 0.5246, 0.25, 0.2657], ["P", "2e", 0.2825, 0.25, 0.571], ["P", "2e", 0.7275, 0.25, 0.9021], ["O", "2e", 0.1232, 0.25, 0.4705], ["O", "2e", 0.4482, 0.25, 0.4835], ["O", "2e", 0.6645, 0.25, 0.0571], ["O", "2e", 0.9257, 0.25, 0.8994], ["O", "4f", 0.2828, 0.0262, 0.6693], ["O", "4f", 0.3454, 0.5241, 0.1749]], "relaxed_in": "r²SCAN", "starting_structure": "a calculated one from the Materials Project"}, "values": {"conductivity_W_per_m_K": null}, "ground_state": {"method": "r²SCAN", "program": "dft", "energy_above_hull_meV_per_atom": 0, "magnetic_order": "none"}, "notes_on_the_results": {"notes": ["The conductivity isn't settled, since the calculation gives its phonons a mean width of 13.3% of their frequencies, which is too wide for the method, whose limit is 8%. That width may be the method's error, since the crystal has stiff bonds, with phonons up to 1153 cm⁻¹, and where such bonds swing, as in a molecular ion, this method can overstate four-phonon scattering. Without four-phonon scattering, whose calculated rates are unsure once they are so high, the mean width would be 4.9%. The fitted force constants give no imaginary phonon.", "The solution itself came to 0.73 W/(m K), as a mean over directions. That and the figures below may be far off, and count as no values. In our tests, crystals that were too anharmonic mostly came out at 0.4 to 0.9 times their measured conductivities, but CuI at 4 times. The force constants were fitted to the forces in 70 randomly displaced supercells, with Born charges found by perturbation theory with r²SCAN.", "By direction, the solution came to 0.60 W/(m K) along a, 0.84 along b and 0.74 along c.", "The heat capacity is 2.56 MJ/(m³ K). In displacements as large as classical thermal motion's, the cubic forces are 20% of the harmonic ones. The strongest bonds set that figure, which says little of a loosely held atom. Over all the modes, most of which carry little heat, the phonons' widths are on average 13.3% of their frequencies, and would be 4.9% without four-phonon scattering. Four-phonon collisions make 42% of the scattering of those that carry the heat.", "Half of the heat is carried by phonons below 42 cm⁻¹, and nine tenths below 533, in a spectrum that reaches 1153 and whose widest gap runs from 615 to 945. Half is carried by free paths of over 3.6 nm, in modes that hold 0.39% of the heat capacity. Half is carried by phonons that are faster than 2.5 km/s, and half by those that live longer than 1.2 ps. These medians follow whichever modes still carry the heat, so more scattering can raise them.", "By frequency, in steps of 200 cm⁻¹ from zero, the shares of the heat are 81, 7, 5, 1, 1 and 5%. By branch, counted from the lowest at each wavevector, the first 6 carry 17, 32, 16, 1, 1 and 1%, and the other 78 together 33%.", "These are the 8 modes with the largest shares of the heat on this mesh of 225 wavevectors, each with its number of equivalent wavevectors, its frequency, speed and lifetime, and their joint share: branch 2 at q = (0, 0, 1/5), ×2, 23 cm⁻¹, 3.2 km/s, 9.3 ps, 5.5%; branch 3 at q = (0, 1/9, 0), ×2, 40 cm⁻¹, 5.8 km/s, 3.0 ps, 5.2%; branch 2 at q = (0, 1/9, 0), ×2, 23 cm⁻¹, 3.6 km/s, 7.6 ps, 5.0%; branch 2 at q = (0, 1/9, 1/5), ×4, 33 cm⁻¹, 3.2 km/s, 3.6 ps, 3.7%; branch 2 at q = (1/5, 1/9, 0), ×4, 31 cm⁻¹, 2.9 km/s, 2.9 ps, 2.8%; branch 3 at q = (0, 0, 1/5), ×2, 36 cm⁻¹, 4.2 km/s, 2.4 ps, 2.5%; branch 3 at q = (1/5, 1/9, 0), ×4, 50 cm⁻¹, 4.5 km/s, 1.00 ps, 2.3%; branch 1 at q = (0, 1/9, 0), ×2, 16 cm⁻¹, 2.5 km/s, 6.4 ps, 2.1%. The modes nearest Γ also stand for the longer waves that the mesh misses, so their shares, and those of the lowest frequencies, depend on the mesh. The four-phonon rates are sampled at random, so the lifetime and share of a mode that is scattered mostly that way can be far off.", "It would be 42% higher without four-phonon scattering, the same with one isotope of each element, and the same by relaxation times. Tunnelling between modes gives 63% of it, or 0.46 W/(m K), which is left out of the shares of the heat above. Our own correction for the longest sound waves, which phono3py's mesh samples poorly, gives 7% of the conductivity. In grains of 100 nm, whose walls scatter every phonon, it is 0.71 W/(m K), or 97% as much. That includes 0.46 W/(m K) of tunnelling, which was calculated again with the walls' scattering added to the modes' widths. Of the heat in those grains, tunnelling aside, half is carried below 48 cm⁻¹ and nine tenths below 562, and the lowest three branches carry 62%. With tunnelling, the conductivity within such a grain is 0.59 W/(m K) along a, 0.81 along b and 0.71 along c. Tunnelling isn't calculated again for the mean values without four-phonon scattering and with one isotope of each element, but is held at 0.46 W/(m K).", "By the fitted force constants, the lowest optical mode at Γ is 59 cm⁻¹, with 43% of its kinetic energy on K (27% on K3 and 11% on K1), 32% on O (13% on O1) and 22% on Lu; and the lowest mode of the waves that double the cell, at q = (1/2, 0, 0), is 40 cm⁻¹, moving the atoms mostly along b, with 46% of its kinetic energy on Lu, 27% on O (11% on O6), 14% on K and 13% on P. A mode can be low because its atoms are heavy, so these shares needn't show which atom is held most loosely.", "At 600 K its phonons are strongly damped. Heat then also shifts their frequencies, which is left out, and can change the value by a third or more. The widths and the four-phonon share may be too high, and the conductivity too low, since the crystal has stiff bonds, with phonons up to 1153 cm⁻¹, and where such bonds swing, as in a molecular ion, this method can overstate four-phonon scattering.", "A separate calculation of its harmonic spectrum, by frozen waves, found no imaginary mode at its own wavevectors."]}, "run_times": {"this_property": ["Drawing of randomly displaced supercells: 2 s on 4 vCPUs (AMD EPYC).", "r²SCAN single point, 74 runs: from 6 s (84 atoms, 4 k-points) to 39 s (140 atoms, 6 k-points) on 16 vCPUs (AMD EPYC), summing to 23 min.", "r²SCAN DFPT permittivity and Born charges with their ground state (28 atoms, 24 k-points, further k-points of its own for the field's response): 23 s on 16 vCPUs (AMD EPYC).", "phono3py and FourPhonon, phonon Boltzmann transport with three-phonon scattering and randomly sampled four-phonon processes, after a fit of force constants to given forces (28 atoms, 225 three-phonon q-points): 12 min on 16 vCPUs (AMD EPYC).", "Together these used 9.5 vCPU-hours."]}}